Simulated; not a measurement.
{"formula": "CsPbBr3", "space_group": "Pnma", "property": "relaxed structure and ground state", "method": {"name": "PBE+D3", "program": "dft", "in_general": "The crystal is relaxed with density functional theory in a plane-wave PAW code, using PBE+D3, with spin. That is PBE, a GGA functional, with the D3(BJ) correction for dispersion forces. DFT starts from a learned potential's guess (PET-MAD or PET-OMat) where that lies near the starting structure, and from the starting structure too where the guess goes far. A few collinear magnetic orders are tried wherever a moment survives, and the relaxation keeps the starting symmetry unless such an order lowers it. All this is at 0 K, for perfectly ordered crystals, without zero-point energy, spin–orbit coupling or a Hubbard U.", "caveats": ["Spin–orbit coupling, which is left out, may narrow this gap. In our tests on 186 insulators with lead, pooled over methods from PBE and r²SCAN to hybrids and G₀W₀, it took 0.3 eV off the gap in the median, and up to 1.4."]}, "structure": {"cell": {"a": 8.411, "b": 11.758, "c": 8.084}, "sites": [["Cs", "4c", 0.0631, 0.25, 0.4822], ["Pb", "4a", 0, 0, 0], ["Br", "4c", 0.491, 0.25, 0.5746], ["Br", "8d", 0.2002, 0.5383, 0.6963]], "relaxed_in": "PBE+D3", "starting_structure": "a measured one from the Crystallography Open Database", "before_relaxation": {"space_group": "Pnma", "cell": {"a": 8.244, "b": 11.735, "c": 8.198}, "sites": [["Cs", "4c", 0.031, 0.25, 0.493], ["Pb", "4a", 0, 0, 0], ["Br", "4c", 0.4963, 0.25, 0.5455], ["Br", "8d", 0.2065, 0.5239, 0.7061]]}}, "values": {"volume_Å3_per_atom": 39.98, "density_g_per_cm3": 4.82, "formation_energy_eV_per_atom": -1.321, "band_gap_eV": 2.06, "least_direct_gap_eV": 2.06, "magnetic_order": "none"}, "measured": ["Measured at an unlisted temperature: a = 8.244 Å, b = 11.735 Å and c = 8.198 Å (Stoumpos et al., Crystal Growth & Design, 2013; COD 4510745). The relaxed volume is 0.8% larger. In the measured cell, the relaxed fractional coordinates put every atom within 0.28 Å of its measured place."], "notes_on_the_results": {"notes": ["Relaxed CsPbBr₃: space group Pnma, 20 atoms in the primitive cell, 39.98 Å³ per atom, 4.82 g/cm³", "Neighbours: Cs has 8 Br at 3.63 to 3.98 Å [1 more Br at 4.54 Å]. Pb has 6 Br (2 at 3.00 and 4 at 3.01 Å) [PbBr₆ octahedron]. Br1 has 2 Pb at 3.00 Å (157° apart) and 2 Cs at 3.63 and 3.68 Å. Br2 has 2 Pb at 3.01 Å (151° apart) and 3 Cs (1 at 3.63, 1 at 3.94 and 1 at 3.98 Å).", "DFT ends in this structure both from the starting structure and from a learned potential's guess.", "Formation energy: −1.321 eV per atom, from bcc Cs (space group Im-3m), fcc Pb (space group Fm-3m) and solid Br₂ (space group Cmce).", "Magnetism: no moments survive from a start with parallel spins.", "Band gap (PBE+D3): 2.06 eV, direct, at Γ. Spin–orbit coupling, which is left out, may narrow this gap. In our tests on 186 insulators with lead, pooled over methods from PBE and r²SCAN to hybrids and G₀W₀, it took 0.3 eV off the gap in the median, and up to 1.4."]}, "run_times": {"this_calculation": ["PBE+D3 single point, 2 runs (20 atoms, 18 k-points, spin-polarised): 56 s to 2.1 min each on 4 vCPUs (Intel Xeon).", "PBE+D3 relaxation, 2 runs (20 atoms): 79 s (8 k-points, 7 steps) and 5.3 min (18 k-points, 9 steps) on 4 vCPUs (Intel Xeon).", "PBE+D3 relaxation (20 atoms, 72 k-points, 3 steps): 41 s on 16 vCPUs (Intel Xeon).", "PBE+D3 single point with band energies (20 atoms, 18 k-points, bands at 47 k-points): 15 s on 16 vCPUs (Intel Xeon).", "PBE+D3 single point with band energies (20 atoms, 18 k-points, bands at 4 k-points): 14 s on 4 vCPUs (AMD EPYC).", "s-dftd3, D3 dispersion energies at several volumes (20 atoms): 1 s on 4 vCPUs (AMD EPYC).", "Together these used 55 vCPU-minutes."]}}